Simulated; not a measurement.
{"formula": "Ag7Sb", "space_group": "Fm-3m", "property": "electric field gradients and quadrupole couplings", "method": {"name": "r²SCAN", "program": "dft", "known_error": "In our tests on 74 crystals, 83 quadrupole couplings of various elements lay typically 10% from the measured ones, and within 25% four times in five, though small ones can be far off."}, "notes": ["The gradients are for atoms at rest. Vzz is the tensor's principal value of largest size. A site's number counts its element's sites in the structure's order.", "Spin–orbit coupling is left out, which can move the gradients at and beside Sb. In our tests it moved some heavy elements' by next to nothing, and Bi's in Bi₂Se₃ by over half."], "values": {"sites": {"Ag1": {"Vzz_1e21_V_per_m2": 0.0}, "Ag2": {"Vzz_1e21_V_per_m2": -2.53, "asymmetry": 0.01, "Vzz_axis": "along ⟨100⟩"}, "Sb": {"Vzz_1e21_V_per_m2": 0.0}}}, "structure": {"cell": {"a": 8.369}, "sites": [["Ag", "4a", 0, 0, 0], ["Ag", "24d", 0, 0.25, 0.25], ["Sb", "4b", 0.5, 0.5, 0.5]], "relaxed_in": "r²SCAN", "starting_structure": "a calculated one from the Alexandria database"}, "ground_state": {"method": "r²SCAN", "program": "dft", "energy_above_hull_meV_per_atom": 51, "magnetic_order": "none"}, "notes_on_the_results": {"notes": ["At Ag2, a coarser mesh of k-points changes the gradient by 7%.", "By Löwdin's projections, Ag2's d orbitals hold 9.87 electrons, and dxy + dx²−y² − (dxz + dyz)/2 − dz² is −0.01, with z along the axis of Vzz. These counts move charge from anions to cations, so they compare only between sites with like neighbours, and to about 0.03 electron. A positive imbalance makes Vzz more positive, but uneven p orbitals, which aren't counted, often outweigh it."]}, "run_times": {"this_property": ["r²SCAN single point with electric field gradients, 2 runs (8 atoms): 10 s (11×11×11 k-mesh) and 14 s (14×14×14 k-mesh) on 4 vCPUs (AMD EPYC).", "r²SCAN single point (8 atoms, 9×9×9 k-mesh): 14 s on 4 vCPUs (AMD EPYC).", "Together these used 2.5 vCPU-minutes."]}}